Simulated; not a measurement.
{"formula": "LiAcOsH6", "space_group": "P-6m2", "property": "a calculation that gave no result", "of": {"calculation": "an absorption spectrum with spin–orbit coupling", "settings": {"gap": "HSE06", "wavelength": 589, "thickness": 500}}, "method": {"name": "an absorption spectrum with spin–orbit coupling, for the crystal as relaxed in r²SCAN", "program": "dft"}, "notes": ["The remaining notes are on the crystal's structure and ground state.", "With spin–orbit coupling a gap in r²SCAN is usually too narrow, so it needn't be nearer the real one than the gap without."], "caution": "The crystal's structure or ground state is in some doubt; see the notes after the results.", "structure": {"cell": {"a": 4.847, "c": 4.582}, "sites": [["Li", "1a", 0, 0, 0], ["Ac", "1d", "1/3", "2/3", 0.5], ["Os", "1e", "2/3", "1/3", 0], ["H", "6n", 0.8158, 0.1842, 0.2473]], "relaxed_in": "r²SCAN", "starting_structure": "a calculated one from the Alexandria database"}, "ground_state": {"method": "r²SCAN", "program": "dft", "energy_above_hull_meV_per_atom": 66, "magnetic_order": "none"}, "notes_on_the_results": {"notes": ["With spin–orbit coupling r²SCAN's bands have no gap, against 0.23 eV without it, and a metal's spectrum with the coupling hasn't been set up here.", "The remaining notes are on the crystal's structure and ground state.", "In r²SCAN, a gap as narrow as this crystal's is often half the real one, or less."]}, "run_times": {"this_calculation": ["r²SCAN single point (9 atoms, 5×5×5 k-mesh): 6 s on 4 vCPUs (Intel Xeon).", "r²SCAN+SOC single point with band energies (9 atoms, 6×6×6 k-mesh, with a search for the band edges over many further k-points): 18 s on 16 vCPUs (Intel Xeon).", "Together these used 5.2 vCPU-minutes."]}}